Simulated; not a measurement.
{"property": "binding energies and charge levels of a defect pair", "host": "monoclinic ZrO₂", "formula": "ZrO2", "space_group": "P2_1/c", "defect": "La on a site of Zr next to Nb on a site of Zr", "symbol": "La_Zr–Nb_Zr", "method": "The defects' values and the gaps are calculated by DFT, and not measured. The main ones are the hybrid HSE06's, with PBE0's and r²SCAN's beside them where those were obtained. The program is the DFT code, a plane-wave PAW code, at 420 eV, with one mean-value k-point in each supercell. In every functional the cell is held at r²SCAN's lattice, and the host's sites and the distances between them are r²SCAN's. At each charge r²SCAN relaxed many starts in the small cell (sites, bonds made or broken, spins and random moves), and the best of those in the main cell. HSE06 then relaxed the best few at the charges that might be stable, with further starts where a carrier might settle on one atom. PBE0, whose gap is wider, relaxed HSE06's lowest states again. Charged cells have Kumagai and Oba's correction (Phys. Rev. B 89, 195205), by our own code, with the static permittivity. Band edges are the perfect crystal's in the same functional, a hybrid's from a coarse mesh plus r²SCAN's change to a fine one, and they aren't shifted to the measured gap. As a check of the size, r²SCAN's lowest structures were relaxed again in the large cell. There is no spin–orbit coupling, dispersion term or vibrational energy. Each run's spin is collinear and fixed. Open shells with no net spin were tried only on dangling bonds in a covalent crystal, or where some moments had turned over by themselves. Holes on separate anions were mostly tried only with parallel spins, so their net spin is undecided.", "known_error": "Against 60 measured levels of pairs, most of them in Si and none a deep one in an oxide, this method's HSE06 missed by 0.09 eV on average and by at most 0.42, so close levels or spins may be in the wrong order, and 14 of the 60 came out metastable or at or beyond a band's edge. Against 18 measured binding energies HSE06 missed by 0.21 eV on average and by at most 0.74, nearly always binding too strongly. Other functionals' values weren't checked against measurements. Levels in wide-gap oxides and nitrides are probably less sure, since they move with the share of exact exchange. The large cell moved about 95% of r²SCAN's levels and bindings by 0.09 eV or less, though it tends to move a layered host's further. Searching 61 defects again, with three times the random moves, found a lower state in HSE06 for 5 of them, by 0.2 to 0.5 eV, and at 7 of 183 stable charges.", "definitions": "The two parts are nearest neighbours of their kinds of site, and an interstitial lies beside its partner or on an atom beside it. A binding energy is the separate parts' energy less the pair's, so it's positive where they attract. At a fixed charge the parts share it in the cheapest way that their counted states allow, which may leave a hole (h⁺) or an electron (e⁻) to the crystal. At a given Fermi level each has its own stable charge, and electrons come and go at that level. A neutral defect is the lowest of its neutral state and its charged ones with their carriers given to the crystal, at the band's edge or self-trapped. Each charge has the lowest sites, shape and spin that were found for it, so a level may join states on unlike sites. Levels are thermodynamic. Stable charges, structures and unlabelled values are HSE06's. A level at or just beyond an edge is of a localised state, and may lie inside the real gap, above all where HSE06's is too narrow. Another functional's values are for the same charges, from its own valence band, and may lie outside its own gap. They're left out where no such state was obtained in it, or its lowest isn't counted. A state isn't counted if a carrier has over 30% of its weight spread on the far half of the atoms, so shallow, hydrogen-like levels are missing, and such a donor or acceptor shows as charged across the gap. Nor is one in which the host breaks down at an extreme charge, by joining its anions with more holes than the parts bring or by further atoms leaving their sites, though most that have a milder charge's shape do count, as do most pairs with v_O at +2. Such states weren't searched in full. A state's energy is its cell's less the perfect cell's, with its electrons exchanged at the valence band's top and no reservoir for its atoms. Its nearest atoms are in Å from its middle. An atom's moment is the spin in its share of the cell, which can be a neighbour's dangling bond's. A small v is a vacancy.", "notes_with_values_in_HSE06_unless_they_name_another_method": ["Some of these results are doubtful; see the notes after them."], "band_gap_eV": {"HSE06": 5.21, "PBE0": 5.97, "r2SCAN": 4.16}, "binding_energies": {"at_fixed_charge": [{"reaction": "La_Zr(+1) + Nb_Zr(+1) → La_Zr–Nb_Zr(+2)", "doubt": "Undecided, since in HSE06 it would move by -0.5 eV with the rearranged states that aren't counted.", "binding_eV": {"HSE06": 0.15, "PBE0": 0.14, "r2SCAN": -0.03, "r2SCAN_in_the_large_cell": -0.05}}, {"reaction": "La_Zr(0) + Nb_Zr(+1) → La_Zr–Nb_Zr(+1)", "binding_eV": {"HSE06": 0.23, "PBE0": 0.23}}, {"reaction": "La_Zr(-1) + Nb_Zr(+1) → La_Zr–Nb_Zr(0)", "binding_eV": {"HSE06": 0.32, "PBE0": 0.32, "r2SCAN": 0.31, "r2SCAN_in_the_large_cell": 0.31}}, {"reaction": "La_Zr(-1) + Nb_Zr(0) → La_Zr–Nb_Zr(-1)", "binding_eV": {"HSE06": 0.11, "PBE0": 0.12, "r2SCAN": 0.14, "r2SCAN_in_the_large_cell": 0.14}}, {"reaction": "La_Zr(-1) + Nb_Zr(-1) → La_Zr–Nb_Zr(-2)", "binding_eV": {"HSE06": -0.07, "PBE0": -0.07, "r2SCAN": -0.03, "r2SCAN_in_the_large_cell": -0.04}}], "by_fermi_level_in_HSE06": [{"fermi_level": "the host's own trapped hole's", "reaction": "La_Zr(+2) + Nb_Zr(+1) + e⁻ → La_Zr–Nb_Zr(+2)", "doubt": "Undecided, since in HSE06 it would move by -0.6 eV with the rearranged states that aren't counted.", "binding_eV": {"HSE06": 0.05}}, {"fermi_level": "mid-gap", "reaction": "La_Zr(-1) + Nb_Zr(+1) → La_Zr–Nb_Zr(0)", "binding_eV": {"HSE06": 0.32}}, {"fermi_level": "the conduction band's bottom", "reaction": "La_Zr(-1) + Nb_Zr(-1) → La_Zr–Nb_Zr(-2)", "binding_eV": {"HSE06": -0.07}}], "between_neutral_defects_in_HSE06": {"binding_eV": {"HSE06": 3.38}, "with_their_carriers_in_the_crystal": []}, "further_apart_in_r2SCAN": {"charge": 0, "about": "Some pairings beyond nearest neighbours, on the nearest pair's kinds of site, each relaxed once at its spin, with no search. A negative energy means that it's bound more strongly.", "pairings": [{"sites_apart_Å": 4.56, "energy_above_the_nearest_pair_eV": {"r2SCAN": 0.21}}]}}, "stable_charges_in_HSE06": [2, 1, 0, -1, -2], "charge_transition_levels": [{"transition": "(+2/+1)", "above_valence_band_eV": {"HSE06": 0.28, "PBE0": 0.65}, "below_conduction_band_in_HSE06_eV": 4.93}, {"transition": "(+1/0)", "above_valence_band_eV": {"HSE06": 0.64, "PBE0": 1.02}, "below_conduction_band_in_HSE06_eV": 4.57}, {"transition": "(0/-1)", "above_valence_band_eV": {"HSE06": 4.0, "PBE0": 4.38, "r2SCAN": 3.39, "r2SCAN_in_the_large_cell": 3.39}, "below_conduction_band_in_HSE06_eV": 1.21}, {"transition": "(-1/-2)", "above_valence_band_eV": {"HSE06": 4.61, "PBE0": 5.01, "r2SCAN": 3.9, "r2SCAN_in_the_large_cell": 3.9}, "below_conduction_band_in_HSE06_eV": 0.59}], "parts_alone": {"La_Zr": {"stable_charges_in_HSE06": [2, 1, 0, -1], "charge_transition_levels": [{"transition": "(+2/+1)", "above_valence_band_eV": {"HSE06": 0.28, "PBE0": 0.66}, "below_conduction_band_in_HSE06_eV": 4.93}, {"transition": "(+1/0)", "above_valence_band_eV": {"HSE06": 0.36, "PBE0": 0.74, "r2SCAN": -0.12, "r2SCAN_in_the_large_cell": -0.11}, "below_conduction_band_in_HSE06_eV": 4.85}, {"transition": "(0/-1)", "above_valence_band_eV": {"HSE06": 0.73, "PBE0": 1.11, "r2SCAN": 0.16, "r2SCAN_in_the_large_cell": 0.18}, "below_conduction_band_in_HSE06_eV": 4.47}]}, "Nb_Zr": {"stable_charges_in_HSE06": [1, 0, -1], "charge_transition_levels": [{"transition": "(+1/0)", "above_valence_band_eV": {"HSE06": 3.79, "PBE0": 4.17, "r2SCAN": 3.23, "r2SCAN_in_the_large_cell": 3.22}, "below_conduction_band_in_HSE06_eV": 1.42}, {"transition": "(0/-1)", "above_valence_band_eV": {"HSE06": 4.43, "PBE0": 4.82, "r2SCAN": 3.72, "r2SCAN_in_the_large_cell": 3.72}, "below_conduction_band_in_HSE06_eV": 0.77}]}}, "states": [{"method": "HSE06", "charge": 2, "stable_for_fermi_levels_eV": [0.0, 0.28], "net_spin_μB": 2, "structure": "One La lies on a 7-fold site of Zr, with 7 O at 2.30 to 2.50 Å. One Nb lies on a 7-fold site of Zr, with 7 O at 1.88 to 2.30 Å. Those two atoms are 4.00 Å apart. Its largest moments, in μB, are 0.57 on O, 0.48 on O, 0.48 on O and 0.39 on O.", "energy_eV": {"HSE06": -2433.731}, "of_which_Kumagai_Oba_correction_eV": 0.411, "nearest_atoms": ["La 1.41 1.41 -0.21", "Nb -1.41 -1.41 0.21", "O 0.15 -0.40 0.50", "O -0.27 -2.81 -0.46", "O -2.92 -2.42 1.14", "O -2.06 0.01 -1.13", "O -0.70 -2.01 2.09", "O -2.52 -2.41 -1.42", "O -2.48 0.20 1.44", "O 2.30 2.91 1.30", "O -0.68 2.40 -0.66", "O 3.10 0.09 -1.28", "O 2.71 2.96 -1.50", "O 2.62 0.19 1.50", "O 0.72 0.61 -2.47", "O -2.58 2.75 -1.49", "O 1.06 -0.08 -4.61"], "next_state_found": {"method": "HSE06", "higher_by_eV": {"HSE06": 0.17}, "net_spin_μB": 2, "structure": "One La lies on a 7-fold site of Zr, with 7 O at 2.29 to 2.49 Å. One Nb lies on a 7-fold site of Zr, with 7 O at 1.88 to 2.29 Å. Those two atoms are 3.99 Å apart. Its largest moments, in μB, are 0.76 on O, 0.47 on O and 0.47 on O."}}, {"method": "HSE06", "charge": 1, "stable_for_fermi_levels_eV": [0.28, 0.64], "net_spin_μB": 1, "structure": "One La lies on a 7-fold site of Zr, with 7 O at 2.31 to 2.43 Å. One Nb lies on a 7-fold site of Zr, with 7 O at 1.87 to 2.30 Å. Those two atoms are 3.99 Å apart. Its largest moments, in μB, are 0.48 on O and 0.47 on O.", "energy_eV": {"HSE06": -2433.455}, "of_which_Kumagai_Oba_correction_eV": 0.138, "nearest_atoms": ["La 1.40 1.41 -0.19", "Nb -1.40 -1.41 0.19", "O 0.14 -0.40 0.51", "O -0.27 -2.80 -0.48", "O -2.92 -2.42 1.12", "O -2.06 0.01 -1.14", "O -0.70 -2.01 2.08", "O -2.52 -2.42 -1.45", "O -2.48 0.21 1.43", "O 2.32 2.93 1.30", "O -0.69 2.40 -0.65", "O 0.68 0.60 -2.30", "O 3.13 0.12 -1.29", "O 2.63 0.18 1.50", "O 2.72 2.97 -1.50", "O -2.57 2.75 -1.51"], "next_state_found": {"method": "HSE06", "higher_by_eV": {"HSE06": 0.17}, "net_spin_μB": 1, "structure": "One La lies on a 7-fold site of Zr, with 7 O at 2.25 to 2.47 Å. One Nb lies on a 7-fold site of Zr, with 7 O at 1.92 to 2.22 Å. Those two atoms are 3.62 Å apart. Its largest moments, in μB, are 0.49 on O and 0.45 on O."}}, {"method": "HSE06", "charge": 0, "stable_for_fermi_levels_eV": [0.64, 4.0], "net_spin_μB": 0, "structure": "One La lies on a 7-fold site of Zr, with 7 O at 2.24 to 2.43 Å. One Nb lies on a 7-fold site of Zr, with 7 O at 1.87 to 2.28 Å. Those two atoms are 4.01 Å apart.", "energy_eV": {"HSE06": -2432.815}, "of_which_Kumagai_Oba_correction_eV": 0, "nearest_atoms": ["La 1.44 1.38 -0.20", "Nb -1.44 -1.38 0.20", "O 0.11 -0.40 0.51", "O -0.32 -2.79 -0.48", "O -2.96 -2.41 1.12", "O -2.10 0.07 -1.14", "O -0.74 -2.00 2.08", "O -2.55 -2.37 -1.44", "O -0.46 2.48 -0.65", "O -2.52 0.22 1.42", "O 2.29 2.94 1.31", "O 0.64 0.59 -2.30", "O 3.15 0.10 -1.32", "O 2.63 0.16 1.53", "O 2.71 2.98 -1.52"], "next_state_found": {"method": "HSE06", "higher_by_eV": {"HSE06": 0.04}, "net_spin_μB": 0, "structure": "One La lies on a 7-fold site of Zr, with 7 O at 2.26 to 2.44 Å. One Nb lies on a 7-fold site of Zr, with 7 O at 1.84 to 2.34 Å. Those two atoms are 3.90 Å apart."}}, {"method": "HSE06", "charge": -1, "stable_for_fermi_levels_eV": [4.0, 4.61], "net_spin_μB": 1, "structure": "One La lies on a 7-fold site of Zr, with 7 O at 2.27 to 2.45 Å. One Nb lies on a 7-fold site of Zr, with 7 O at 1.98 to 2.29 Å. Those two atoms are 3.37 Å apart. Its largest moments, in μB, are 0.74 on Nb.", "energy_eV": {"HSE06": -2428.816}, "of_which_Kumagai_Oba_correction_eV": 0.021, "nearest_atoms": ["La 1.24 -0.19 1.13", "Nb -1.24 0.19 -1.13", "O -0.75 0.80 0.69", "O 0.42 -0.98 -0.99", "O -0.01 1.65 -1.83", "O -1.86 -1.32 -2.53", "O -2.31 1.19 -2.74", "O -2.93 1.30 -0.15", "O 0.06 -1.98 1.88", "O -2.31 -1.41 0.10", "O 2.11 1.36 2.65", "O 2.95 -1.47 0.01", "O 2.53 1.41 -0.18", "O 2.49 -1.40 2.86"], "next_state_found": {"method": "HSE06", "higher_by_eV": {"HSE06": 0.03}, "net_spin_μB": 1, "structure": "One La lies on a 7-fold site of Zr, with 7 O at 2.27 to 2.45 Å. One Nb lies on a 7-fold site of Zr, with 7 O at 1.93 to 2.34 Å. Those two atoms are 3.89 Å apart. Its largest moments, in μB, are 0.75 on Nb."}}, {"method": "HSE06", "charge": -2, "stable_for_fermi_levels_eV": [4.61, 5.21], "net_spin_μB": 2, "structure": "One La lies on a 7-fold site of Zr, with 7 O at 2.25 to 2.47 Å. One Nb lies on a 7-fold site of Zr, with 7 O at 2.05 to 2.29 Å. Those two atoms are 3.39 Å apart. Its largest moments, in μB, are 1.41 on Nb.", "energy_eV": {"HSE06": -2424.203}, "of_which_Kumagai_Oba_correction_eV": 0.19, "nearest_atoms": ["La -1.26 0.18 -1.12", "Nb 1.26 -0.18 1.12", "O 0.66 -0.91 -0.70", "O -0.48 1.00 0.98", "O -0.06 -1.72 1.85", "O 1.85 1.37 2.58", "O 2.34 -1.23 2.75", "O -0.09 1.96 -1.90", "O 2.29 1.43 -0.12", "O 2.95 -1.33 0.09", "O -2.14 -1.37 -2.65", "O -3.01 1.46 -0.02", "O -2.57 -1.43 0.18", "O -2.52 1.38 -2.86"], "next_state_found": {"method": "HSE06", "higher_by_eV": {"HSE06": 0.07}, "net_spin_μB": 2, "structure": "One La lies on a 7-fold site of Zr, with 7 O at 2.27 to 2.45 Å. One Nb lies on a 7-fold site of Zr, with 7 O at 2.10 to 2.29 Å. Those two atoms are 3.56 Å apart. Its largest moments, in μB, are 1.44 on Nb."}}, {"method": "HSE06", "charge": -4, "stable_for_fermi_levels_eV": null, "net_spin_μB": 0, "structure": "One La lies on a 7-fold site of Zr, with 7 O at 2.26 to 2.52 Å. One Nb lies 0.39 Å from a 7-fold site of Zr, with 7 O at 2.09 to 2.37 Å. Those two atoms are 3.46 Å apart.", "energy_eV": {"HSE06": -2412.892}, "of_which_Kumagai_Oba_correction_eV": 0.889}], "search": {"charges_tried": [-4, -3, -2, -1, 0, 1, 2, 3], "r2SCAN_relaxations_in_the_small_cell": 392, "r2SCAN_relaxations_in_the_main_cell": 36, "HSE06_relaxations": 29}, "host_crystal": {"lattice": "relaxed in r²SCAN", "primitive_cell_Å": ["5.1540 0.0000 -0.0098", "0.0000 5.2256 0.0000", "-0.8618 0.0000 5.2606"], "atoms_Å": ["Zr 0.9036 0.2201 1.5249", "Zr 3.3885 5.0055 3.7259", "Zr 3.8195 2.8328 1.0956", "Zr 0.4727 2.3927 4.1552", "O -0.1904 3.8812 2.7459", "O 4.4826 1.3444 2.5049", "O 4.0516 1.2684 5.1352", "O 0.2405 3.9572 0.1156", "O 1.6574 0.8734 3.4432", "O 2.6348 4.3522 1.8076", "O 2.2039 3.4861 4.4379", "O 2.0883 1.7394 0.8129"], "static_permittivity_in_r2SCAN_xx_yy_zz": [22.5, 21.0, 16.8], "supercells": {"small": {"atoms": 72, "nearest_image_Å": 9.6}, "main": {"atoms": 144, "nearest_image_Å": 12.5, "matrix": [[-1, -2, -1], [1, -2, 1], [-2, 1, 1]], "k_point": [0.23, -0.23, 0.208]}, "large": {"atoms": 288, "nearest_image_Å": 16}}}, "notes_on_the_results": {"notes_with_values_in_HSE06_unless_they_name_another_method": ["La_Zr–Nb_Zr(+2) has a state in which atoms of the host have joined or left their sites to take the further holes, which isn't counted. It would lie under the less positive charges for a Fermi level below 0.71 eV. The state that is given lies 0.50 eV above it.", "La_Zr–Nb_Zr(+3) has a state in which atoms of the host have joined or left their sites to take the further holes, which isn't counted. It would lie under the less positive charges for a Fermi level below 0.62 eV.", "La_Zr(+1) has a state in which atoms of the host have joined or left their sites to take the further holes, which isn't counted. It would lie under the less positive charges for a Fermi level below 1.02 eV. The state that is given lies 0.96 eV above it.", "La_Zr(+2) has a state in which atoms of the host have joined or left their sites to take the further holes, which isn't counted. It would lie under the less positive charges for a Fermi level below 0.73 eV. The state that is given lies 0.82 eV above it.", "Nb_Zr(+3) has a state in which atoms of the host have joined or left their sites to take the further holes, which isn't counted. It would lie under the less positive charges for a Fermi level below 0.44 eV.", "In HSE06 the host traps a hole by itself, 0.17 eV from the band's edge, so a further one that a defect holds no more than 0.05 eV deeper isn't counted."]}, "run_times": ["search of many r²SCAN relaxations, four at a time, in the small cell, 11 runs (72 atoms): 572 to 1,517 s each on 16 vCPUs (AMD EPYC).", "r²SCAN relaxation, in the main cell, 38 runs: 39 to 381 s each on 8 vCPUs (AMD EPYC).", "HSE06 band edges, in the primitive cell (12 atoms): 15 s on 32 vCPUs (AMD EPYC).", "r²SCAN band edges, in the primitive cell, 2 runs (12 atoms): 4 to 33 s each on 32 vCPUs (AMD EPYC).", "HSE06 relaxation, in the main cell, 30 runs: 7 to 45 s each on one H100.", "r²SCAN relaxation, in the large cell, 6 runs: 4 to 13 s each on one H100.", "PBE0 relaxation, in the main cell, 6 runs: 5 to 13 s each on one H100.", "PBE0 band edges, in the primitive cell (12 atoms): 13 s on 32 vCPUs (AMD EPYC)."]}